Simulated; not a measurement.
{"series": "XPS lines: the Si vacancy in a stack of Si₄O₅N₂ on Si(001), by its depth at interface 2, Si(001) under Si₄O₅N₂", "what_changes": "its depth. The atom with the hole differs too, as each member says", "about": "These values are gathered from the members' own records, and the series may have further members that aren't given here. A pair of members is compared in the methods that have both. The methods disagree on it if two put it in opposite orders, each by more than any stated margin, and it's otherwise too close to tell if one is within that margin. Signs are counted likewise. A percentage is null where the mean size is within the margin. Agreement between methods doesn't show that they're right.", "quantities": [{"quantity": "the change that the defect makes in an atom's Si 2p binding energy, in eV, with the defect in charge 0", "methods_and_checks": ["XPS binding energies by ΔSCF in VASP 6.6.1, with plane waves to 420 eV and PAW potentials, in the screened hybrid HSE06, the meta-GGA r²SCAN and the GGA PBEsol, each self-consistent. A binding energy is the total energy with one core electron taken from one atom, less the ground state's, with the atoms held. The valence electrons relax about the hole. The hole is spherical and has no spin, and the other core electrons are frozen, so there are no multiplets, spin–orbit splittings, satellites or widths. The structures were relaxed beforehand in our DFT code's HSE06. The runs have the one k-point (¼, ¼, ¼). The electron leaves the cell, and the hole's periodic images are removed by this study's own solution of Komsa and Pasquarello's model, with the layers' calculated optical permittivities. That leaves a lone hole at its nearest interface, with the thick layer on each side going on for ever, and with any layer of under 8.5 Å between them as it is. No layer has free carriers. The defect has the lowest form that a search found near its site, from starts that were built by rule or proposed by learned potentials. It's named as it was built, and its bonds show what it became. Only a few of the added and near atoms have a hole. Most near ones were picked for a bond to an added atom or for the largest change of their potential in our DFT code, so they aren't typical. Each charge has the spin that a search for lower electronic states found in our DFT code, and keeps it with the hole. Of the charges that stayed at the defect, those given are up to three that HSE06 has lowest as the Fermi level crosses the gap of Si, with the one at its top, and the neutral one of a bare O vacancy. None under −4 was tried, and those over +4 only for some impurities and added protons. The defect's own images are removed by that model too, with static permittivities, and its cell is lined up with the clean stack at the far atoms. Each binding energy is calculated as a difference from the same line in a gas, and put on an absolute scale by the measured Si 2p at 107.3 eV in SiH₄ (as given in Ozaki, arXiv:1607.05544, 2016). A shift uses no measured value. The valence edge of Si is its bulk's, at the layer's middle in the clean stack, in each functional's own bands, and a crystal's includes spin–orbit coupling. Its distance from this cell's last filled level is our DFT code's, with r²SCAN's for PBEsol. A measurement from the Fermi level is higher by that level's height over the edge. Against measurements, this study's HSE06 values (r²SCAN's at metals) were off on average by 0.32 eV (28.4%) in 55 shifts of atoms at interfaces or defects (with the right sign in 50 of the 51 of 0.3 eV or more), 0.33 eV (12.1%) in 16 shifts between layers (with the right sign in 16 of the 16 of 0.3 eV or more) and 0.42 eV (42% of a typical shift of 1 eV) in 38 lines counted from another element's or from a metal's Fermi level. Our marks are 25% with nine right signs in ten for each of the first two groups, and 0.5 eV for the third. By those, the first misses. Without GeO₂'s values, whose miss led us to change Ge's PAW file, the first group was 0.29 eV (26.6%) off, and the first misses. 49 more measured values have no calculated one. A measured peak's assignment to a bonding is itself often inferred, and some were measured on another shell, as Ga's and Ge's 3d. Of the shifts in the first two groups, Si's 36 were 0.20 eV (10.8%) off. As a test of the frozen core, HSE06's shifts between gas molecules were set against all-electron ΔSCF in PySCF: Si 2p was, on average over 5 shifts, 0.26 eV (12%) too large. Each value is one atom's, in one small model, and atoms of one bonding differ by a few tenths of an eV in a glass. The core is frozen but for the hole."], "members": [{"member": "a vacancy of Si (built at Si7), 0.6 Å into the Si from interface 2: Si17, 1.3 Å from the defect's centre, with bonds to two Si and one O", "note": "With the defect in charge 0, Si17 lies 1.3 Å from its own site in the clean stack.", "HSE06": 1.79, "r²SCAN": 1.73, "PBEsol": 1.55}, {"member": "a vacancy of Si (built at Si7), 0.6 Å into the Si from interface 2: Si20, 3.8 Å from the defect's centre, with bonds to four Si", "note": "With the defect in charge 0, Si17 lies 1.3 Å from its own site in the clean stack.", "HSE06": -0.03, "r²SCAN": -0.04, "PBEsol": -0.04}, {"member": "a vacancy of Si (built at Si18), 1.8 Å into the Si from interface 2: Si27, 2.3 Å from the defect's centre, with bonds to three Si", "note": "With the defect in charge 0, Si7 lies 1.5 Å from its own site in the clean stack.", "HSE06": -1.39, "r²SCAN": -1.36, "PBEsol": -1.19}, {"member": "a vacancy of Si (built at Si18), 1.8 Å into the Si from interface 2: Si7, 3.9 Å from the defect's centre, with bonds to two Si, one N and one O", "note": "With the defect in charge 0, Si7 lies 1.5 Å from its own site in the clean stack.", "HSE06": 0.63, "r²SCAN": 0.5, "PBEsol": 0.48}, {"member": "a vacancy of Si (built at Si32), 5.1 Å into the Si from interface 2: Si22, 1.9 Å from the defect's centre, with bonds to four Si", "HSE06": 0.49, "r²SCAN": 0.42, "PBEsol": 0.4}, {"member": "a vacancy of Si (built at Si32), 5.1 Å into the Si from interface 2: Si40, 1.9 Å from the defect's centre, with bonds to three Si", "HSE06": 0.36, "r²SCAN": 0.28, "PBEsol": 0.27}], "agreement": {"margin": 0.1, "all methods": {"on_each_member's_sign": {"agree": 5, "disagree": 0, "too_close_to_tell": 1}, "on_each_pair's_order": {"agree": 14, "disagree": 0, "too_close_to_tell": 1}}, "r²SCAN against HSE06": {"on_each_member's_sign": {"agree": 5, "disagree": 0, "too_close_to_tell": 1}, "on_each_pair's_order": {"agree": 14, "disagree": 0, "too_close_to_tell": 1}, "mean_difference": -0.0533, "mean_absolute_difference_as_percent_of_the_mean_size": 8.1, "mean_absolute_difference_in_changes_between_members_as_percent_of_their_mean_size": 5.7}, "PBEsol against HSE06": {"on_each_member's_sign": {"agree": 5, "disagree": 0, "too_close_to_tell": 1}, "on_each_pair's_order": {"agree": 14, "disagree": 0, "too_close_to_tell": 1}, "mean_difference": -0.0633, "mean_absolute_difference_as_percent_of_the_mean_size": 16.6, "mean_absolute_difference_in_changes_between_members_as_percent_of_their_mean_size": 14.5}}}, {"quantity": "the change that the defect makes in an atom's Si 2p binding energy, in eV, with the defect in charge −1", "methods_and_checks": ["XPS binding energies by ΔSCF in VASP 6.6.1, with plane waves to 420 eV and PAW potentials, in the screened hybrid HSE06, the meta-GGA r²SCAN and the GGA PBEsol, each self-consistent. A binding energy is the total energy with one core electron taken from one atom, less the ground state's, with the atoms held. The valence electrons relax about the hole. The hole is spherical and has no spin, and the other core electrons are frozen, so there are no multiplets, spin–orbit splittings, satellites or widths. The structures were relaxed beforehand in our DFT code's HSE06. The runs have the one k-point (¼, ¼, ¼). The electron leaves the cell, and the hole's periodic images are removed by this study's own solution of Komsa and Pasquarello's model, with the layers' calculated optical permittivities. That leaves a lone hole at its nearest interface, with the thick layer on each side going on for ever, and with any layer of under 8.5 Å between them as it is. No layer has free carriers. The defect has the lowest form that a search found near its site, from starts that were built by rule or proposed by learned potentials. It's named as it was built, and its bonds show what it became. Only a few of the added and near atoms have a hole. Most near ones were picked for a bond to an added atom or for the largest change of their potential in our DFT code, so they aren't typical. Each charge has the spin that a search for lower electronic states found in our DFT code, and keeps it with the hole. Of the charges that stayed at the defect, those given are up to three that HSE06 has lowest as the Fermi level crosses the gap of Si, with the one at its top, and the neutral one of a bare O vacancy. None under −4 was tried, and those over +4 only for some impurities and added protons. The defect's own images are removed by that model too, with static permittivities, and its cell is lined up with the clean stack at the far atoms. Each binding energy is calculated as a difference from the same line in a gas, and put on an absolute scale by the measured Si 2p at 107.3 eV in SiH₄ (as given in Ozaki, arXiv:1607.05544, 2016). A shift uses no measured value. The valence edge of Si is its bulk's, at the layer's middle in the clean stack, in each functional's own bands, and a crystal's includes spin–orbit coupling. Its distance from this cell's last filled level is our DFT code's, with r²SCAN's for PBEsol. A measurement from the Fermi level is higher by that level's height over the edge. Against measurements, this study's HSE06 values (r²SCAN's at metals) were off on average by 0.32 eV (28.4%) in 55 shifts of atoms at interfaces or defects (with the right sign in 50 of the 51 of 0.3 eV or more), 0.33 eV (12.1%) in 16 shifts between layers (with the right sign in 16 of the 16 of 0.3 eV or more) and 0.42 eV (42% of a typical shift of 1 eV) in 38 lines counted from another element's or from a metal's Fermi level. Our marks are 25% with nine right signs in ten for each of the first two groups, and 0.5 eV for the third. By those, the first misses. Without GeO₂'s values, whose miss led us to change Ge's PAW file, the first group was 0.29 eV (26.6%) off, and the first misses. 49 more measured values have no calculated one. A measured peak's assignment to a bonding is itself often inferred, and some were measured on another shell, as Ga's and Ge's 3d. Of the shifts in the first two groups, Si's 36 were 0.20 eV (10.8%) off. As a test of the frozen core, HSE06's shifts between gas molecules were set against all-electron ΔSCF in PySCF: Si 2p was, on average over 5 shifts, 0.26 eV (12%) too large. Each value is one atom's, in one small model, and atoms of one bonding differ by a few tenths of an eV in a glass. The core is frozen but for the hole."], "members": [{"member": "a vacancy of Si (built at Si18), 1.8 Å into the Si from interface 2: Si27, 2.4 Å from the defect's centre, with bonds to three Si", "HSE06": -1.35, "r²SCAN": -1.32, "PBEsol": -1.13}, {"member": "a vacancy of Si (built at Si18), 1.8 Å into the Si from interface 2: Si7, 2.5 Å from the defect's centre, with bonds to two O and two Si", "HSE06": 0.21, "r²SCAN": 0.18, "PBEsol": 0.18}, {"member": "a vacancy of Si (built at Si32), 5.1 Å into the Si from interface 2: Si22, 0.7 Å from the defect's centre, with bonds to four Si", "note": "With the defect in charge −1, the defect has rebonded, and left the site at which it was built; Si22 lies 1.7 Å from its own site in the clean stack; Si22 has moved onto the site of Si32. In HSE06, r²SCAN and PBEsol the hole on Si22 in charge −1 moves the unpaired electrons among the defect's atoms, which is counted in its screening, though sudden photoemission need not do that.", "HSE06": 0.06, "r²SCAN": 0.02, "PBEsol": 0.04}, {"member": "a vacancy of Si (built at Si32), 5.1 Å into the Si from interface 2: Si40, 1.9 Å from the defect's centre, with bonds to four Si", "note": "With the defect in charge −1, the defect has rebonded, and left the site at which it was built; Si22 lies 1.7 Å from its own site in the clean stack; Si22 has moved onto the site of Si32.", "HSE06": -0.18, "r²SCAN": -0.19, "PBEsol": -0.15}], "agreement": {"margin": 0.1, "all methods": {"on_each_member's_sign": {"agree": 3, "disagree": 0, "too_close_to_tell": 1}, "on_each_pair's_order": {"agree": 6, "disagree": 0}}, "r²SCAN against HSE06": {"on_each_member's_sign": {"agree": 3, "disagree": 0, "too_close_to_tell": 1}, "on_each_pair's_order": {"agree": 6, "disagree": 0}, "mean_difference": -0.0125, "mean_absolute_difference_as_percent_of_the_mean_size": 6.1, "mean_absolute_difference_in_changes_between_members_as_percent_of_their_mean_size": 4.7}, "PBEsol against HSE06": {"on_each_member's_sign": {"agree": 3, "disagree": 0, "too_close_to_tell": 1}, "on_each_pair's_order": {"agree": 6, "disagree": 0}, "mean_difference": 0.05, "mean_absolute_difference_as_percent_of_the_mean_size": 16.7, "mean_absolute_difference_in_changes_between_members_as_percent_of_their_mean_size": 16.3}}}]}